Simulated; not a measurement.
{"formula": "RuSe2", "space_group": "Pa-3", "property": "a U for most anions' p and metals' d shells, and the gap", "method": {"name": "ACBN0, starting from the crystal as relaxed in r²SCAN", "program": "Octopus 16.4; Quantum ESPRESSO 7.5", "run_in": "PBEsol+U by ACBN0", "as_run": ["Octopus calculated a U, less its J, for each shell below, from its own orbitals and occupations by ACBN0, self-consistently in PBEsol, without spin or spin–orbit coupling and with no atom moved."], "by_quantity": ["band gap: PBEsol with ACBN0's U's"], "in_general": "ACBN0 gives most anions' p shells and most metals' filled or filling d shells a U, from their Hartree–Fock energy, self-consistently in PBEsol without spin–orbit coupling. Its orbitals aren't orthogonalised, which can change gaps by 1 eV. A magnet starts from its ground state's order, and its orbitals' states aren't searched. On 67 crystals, four magnetic, our tests missed measured gaps by 0.5 eV on average, and by up to 2.4. Octopus calculates the U's and the bands, and Quantum ESPRESSO checks the gap with the same U's. Our own scripts read the gaps from them."}, "notes": ["Octopus calculated a U, less its J, for each shell below, from its own orbitals and occupations by ACBN0, self-consistently in PBEsol, without spin or spin–orbit coupling and with no atom moved.", "Hubbard U: Ru 4d 3.31 and Se 4p 3.67 eV. No other shell gets one. A state counts towards a U by its share on that shell, so the U is smaller, often by half, where the shell's band mixes with another.", "The band edges were sought on the k-mesh, and at the ground state's own edges and nearest valleys."], "values": {"band_gap_by_ACBN0_in_eV": 0.82, "mean_U_of_the_most_electronegative_anion's_p_shell_by_ACBN0_in_eV": 3.7}, "structure": {"cell": {"a": 5.971}, "sites": [["Ru", "4a", 0, 0, 0], ["Se", "8c", 0.3803, 0.3803, 0.3803]], "relaxed_in": "r²SCAN", "starting_structure": "a measured one from the Crystallography Open Database"}, "notes_on_the_results": {"notes": ["Band gap: those U's give 0.82 eV (Quantum ESPRESSO, which checks it, gives 0.83 eV). It is indirect, and the least direct one is 1.02 eV. In plain PBEsol, on the same structure, the gap is 0.31 eV."]}, "run_times": {"this_calculation": ["Octopus, PBEsol ACBN0 self-consistent DFT+U ground state with a second run without U (12 atoms, 4×4×4 k-mesh, 36×36×36 real-space grid): 56 min on 32 vCPUs (Intel Xeon)."]}}